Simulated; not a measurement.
{"formula": "LaTiPO", "space_group": "P4/nmm", "property": "Bader charges", "method": {"name": "r²SCAN, with Bader's analysis of the density", "program": "our DFT code", "known_error": "In our tests on over 100 crystals, our DFT code's and VASP's mean charges of an element differed by 0.01 e in the median, and by about 0.3 e at most, in perchlorates, where our DFT code's match a calculation with all the electrons."}, "notes": ["A Bader charge is not an oxidation state: in a salt it's usually smaller, and in an alloy it also counts how the atoms share the space.", "Our own script averages the atoms' charges, and gives any maximum of the density on a bond between two like atoms of a non-metal or metalloid to those atoms.", "Electrons between the atoms, as in an electride, count as an atom's unless the density has a maximum there."], "values": {"mean_charges_e": {"La": 2.0, "Ti": 1.23, "P": -1.88, "O": -1.35}, "mean_basin_volumes_Å3": {"La": 20.1, "Ti": 12.0, "P": 29.8, "O": 13.7}}, "structure": {"origin_choice": 2, "cell": {"a": 4.1, "c": 8.984}, "sites": [["La", "2c", 0.25, 0.25, 0.3661], ["Ti", "2a", 0.75, 0.25, 0], ["P", "2c", 0.25, 0.25, 0.8458], ["O", "2b", 0.75, 0.25, 0.5]], "relaxed_in": "r²SCAN", "starting_structure": "a calculated one from the Open Quantum Materials Database"}, "ground_state": {"method": "r²SCAN", "program": "our DFT code", "energy_above_hull_meV_per_atom": 53, "magnetic_order": "none"}, "run_times": {"this_property": ["Our DFT code, r²SCAN single point with Bader charges (8 atoms, 576 k-points): 22 s on 4 vCPUs (AMD EPYC)."]}}